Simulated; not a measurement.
{"formula": "CaAcAgTe3", "space_group": "P2_1/m", "property": "point defect", "of": {"defect": "La on Ca's site"}, "method": {"name": "DD-RSH-CAM supercell at one k-point, with the atoms held where r²SCAN+rVV10 left them after a search in PBEsol, and corrected for its size", "program": "VASP 6.6.1, with our DFT code for the band gap and the permittivities, and pydefect 0.10.1 for the correction", "known_error": "Seventeen donors' levels were 0.19 eV from measured ones on average, but the six deeper than 0.1 eV were 0.4 off and the worst 1.7."}, "notes": ["Charges from +1 to −1 were calculated, in a supercell of 48 atoms whose images lie 11.8 Å apart. There, at one mean-value k-point, away from Γ, VASP relaxed ten defect structures with PBEsol, and then, with r²SCAN+rVV10, the best at each charge that the defect held. A relaxation stops, often at its first step in the second functional, once it is predicted to gain under 4 meV more in the first or 8 meV in the second, and that gain is counted. One that runs out of steps may have up to 50 meV left. The size correction (after Kumagai and Oba) uses a static permittivity of 12.0 to 15.8 by axis.", "VASP then ran DD-RSH-CAM on two of the defect's structures and on the perfect cell, with the atoms held. Those are the states that were stable in r²SCAN or might become so, with any other spin that lay lowest in PBEsol but that neither of the two could hold, and the hybrid hasn't tested any other charge. The valence-band top is the perfect cell's highest level, moved by r²SCAN's step from its k-point to the true top, and the gap of 1.7 eV is DD-RSH-CAM's by our DFT code. These values leave out spin–orbit coupling, which narrows the ground state's gap by 0.21 eV. DD-RSH-CAM's share of exact exchange falls from 100% at short range to 13% at long range, which is the inverse of the crystal's electronic permittivity, and is half way between at 0.4 Å.", "Only the nearest neighbours are listed, so longer bonds may be left out.", "A shallow level's depth isn't the hybrid's own, since the model takes its mass and permittivity from the study in r²SCAN.", "The remaining notes are on the crystal's structure and ground state.", "r²SCAN+rVV10 puts Cu's and Ag's filled d levels too high, so such a compound's gap is typically 0.6 to 1.1 eV too narrow, and can close.", "With spin–orbit coupling a gap in r²SCAN+rVV10 is usually too narrow, so it needn't be nearer the real one than the gap without."], "caution": "Some of these results are doubtful; see the notes after them.", "values": {"host_band_gap_eV": 1.69, "stable_charges": [1, 0], "transition_levels": [{"charges": "+1/0", "above_valence_band_eV": 1.67, "below_conduction_band_eV": 0.03, "kind": "shallow donor"}]}, "structure": {"cell": {"a": 9.079, "b": 4.47, "c": 9.881, "beta": 103.24}, "sites": [["Ag", "2e", 0.0786, 0.25, 0.0779], ["Ca", "2e", 0.6677, 0.25, 0.6609], ["Ac", "2e", 0.1873, 0.25, 0.7414], ["Te", "2e", 0.093, 0.25, 0.3696], ["Te", "2e", 0.5739, 0.25, 0.3353], ["Te", "2e", 0.7505, 0.25, 0.9899]], "relaxed_in": "r²SCAN+rVV10", "starting_structure": "a calculated one from the Alexandria database"}, "ground_state": {"method": "r²SCAN+rVV10", "program": "our DFT code", "energy_above_hull_meV_per_atom": 21, "magnetic_order": "none"}, "notes_on_the_results": {"notes": ["As the Fermi level rises through the gap, the defect's charge goes from +1 to 0. (+1/0) is shallow: no deeper state of its electron was found, and a hydrogen-like model with a calculated band mass of 0.4 free-electron masses binds it by roughly 0.028 eV. No negative state was found to be stable in the gap.", "Counting from the valence-band top, the study from r²SCAN+rVV10's energies, in HSE06's gap of 1.5 eV, has (+1/0) shallow, about 0.028 eV from the conduction-band bottom by a hydrogen-like model.", "At a charge of +1, it has 6 Te at 3.14 to 3.19 Å and 2 Ag at 3.74 Å, where Ca had 6 Te at 3.13 to 3.18 Å and 2 Ag at 3.77 Å.", "In DD-RSH-CAM some of the charge is in a band at a charge of 0, so that state is left out.", "Where La has a partly filled d or f shell, its levels are less sure, since its structures and spins come from semilocal functionals, and a hybrid too can misplace such a shell. At a charge of −1 the extra electrons spread widely from each of the search's usual starting structures that settled in PBEsol, whose conduction band lies too low. So four distorted starting structures were relaxed again at a k-point where that band lies 0.47 eV higher. None gave a settled structure with those electrons localised in the gap. A DX centre isn't ruled out.", "These further numbers aren't settled. A state at a charge of 0 isn't counted, since some of the charge is in a band. If it is counted, then by DD-RSH-CAM's own states, at +1 and 0, (+1/0) lies 0.06 eV below the conduction-band bottom. The energy of so spread an electron depends on the cell. At its one k-point, the perfect crystal's lowest empty level lies 0.44 eV above the conduction-band bottom, and the electron gains up to 0.21 eV by exchange with itself."]}, "run_times": {"this_property": ["Our DFT code, r²SCAN DFPT permittivity and Born charges with their ground state (12 atoms, 72 k-points, 192-point k-mesh for the field's response in a reduced basis): 9.5 min on 16 vCPUs (Intel Xeon).", "Our DFT code, RPA@r²SCAN dielectric matrix at one q-point with its ground state (12 atoms, 2 k-points, 1,628 empty bands, 150 eV screening cutoff): 90 s on 16 vCPUs (Intel Xeon).", "Our DFT code, DD-RSH-CAM single point (12 atoms, 30 k-points): 4.3 min on 16 vCPUs (Intel Xeon).", "Our DFT code, DD-RSH-CAM's screened stand-in single point with band energies (12 atoms, 30 k-points, bands at 3 k-points): 3.8 min on 32 vCPUs (Intel Xeon).", "Our DFT code, r²SCAN single point, 2 runs (12 atoms): 26 s (30 k-points) and 66 s (100 k-points) on 4 vCPUs (Intel Xeon).", "Our DFT code, r²SCAN single point with band energies (12 atoms, 30 k-points, bands at 68 k-points): 12 s on 16 vCPUs (AMD EPYC).", "Our DFT code, r²SCAN single point with band energies, 3 runs (12 atoms): from 30 s (30 k-points, bands at 20 k-points) to 34 s (48 k-points, bands at 4 k-points) on 4 vCPUs (Intel Xeon), summing to 98 s.", "Our DFT code, HSE06 single point with band energies (12 atoms, 30 k-points, bands at 3 k-points): 2.8 min on 32 vCPUs (Intel Xeon).", "Our DFT code, r²SCAN DFPT Γ-point phonons, permittivity and Born charges with their ground state (12 atoms, 72 k-points, 192-point k-mesh for the field's response in a reduced basis): 14 min on 16 vCPUs (AMD EPYC).", "pydefect, finite-size charge corrections, 10 runs: 2 to 3 s each on 4 vCPUs (Intel Xeon), summing to 21 s.", "Its runs, timed or not, include those on the perfect crystal, and the semilocal search for the defect's structures."]}}